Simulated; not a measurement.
{"formula": "In5GaBr6", "space_group": "C2/m", "property": "electric field gradients and quadrupole couplings", "method": {"name": "r²SCAN+rVV10", "program": "dft", "known_error": "In our tests on 74 crystals, 83 quadrupole couplings of various elements lay typically 10% from the measured ones, and within 25% four times in five, though small ones can be far off."}, "notes": ["The gradients are for atoms at rest. Vzz is the tensor's principal value of largest size. A coupling is the size of eQVzz/h, for the isotope's tabulated quadrupole moment Q (Stone, IAEA, INDC(NDS)-0833, 2021). A site's number counts its element's sites in the structure's order.", "Spin–orbit coupling is left out, which can move the gradients at and beside In. In our tests it moved some heavy elements' by next to nothing, and Bi's in Bi₂Se₃ by over half.", "The remaining notes are on the crystal's structure and ground state.", "The gap of a halide in r²SCAN+rVV10 is typically 25 to 35% too narrow, by our tests."], "caution": "The crystal's structure or ground state is in some doubt; see the notes after the results.", "values": {"sites": {"In1": {"Vzz_1e21_V_per_m2": 5.58, "asymmetry": 0.3, "isotope": "115In", "quadrupole_coupling_size_MHz": 104, "highest_NQR_line_MHz": 17.2}, "In2": {"Vzz_1e21_V_per_m2": -3.35, "asymmetry": 0.75, "isotope": "115In", "quadrupole_coupling_size_MHz": 62.4, "highest_NQR_line_MHz": 9.92}, "In3": {"Vzz_1e21_V_per_m2": -3.64, "asymmetry": 0.77, "isotope": "115In", "quadrupole_coupling_size_MHz": 67.9, "highest_NQR_line_MHz": 10.8}, "Ga": {"Vzz_1e21_V_per_m2": 3.22, "asymmetry": 0.17, "isotope": "69Ga", "quadrupole_coupling_size_MHz": 13.3, "highest_NQR_line_MHz": 6.69}, "Br1": {"Vzz_1e21_V_per_m2": 0.61, "asymmetry": 0.49, "Vzz_axis": "at 52° to its shortest bond (to In)", "isotope": "79Br", "quadrupole_coupling_size_MHz": 4.58, "highest_NQR_line_MHz": 2.38}, "Br2": {"Vzz_1e21_V_per_m2": -5.95, "asymmetry": 0.47, "Vzz_axis": "at 33° to its shortest bond (to Ga)", "isotope": "79Br", "quadrupole_coupling_size_MHz": 44.4, "highest_NQR_line_MHz": 23.0}}}, "structure": {"cell": {"a": 8.191, "b": 11.769, "c": 8.152, "beta": 101.37}, "sites": [["In", "2a", 0, 0, 0], ["In", "4g", 0, 0.3016, 0], ["In", "4h", 0, 0.1435, 0.5], ["Ga", "2d", 0, 0.5, 0.5], ["Br", "4i", 0.3047, 0, 0.8114], ["Br", "8j", 0.2147, 0.328, 0.7128]], "relaxed_in": "r²SCAN+rVV10", "starting_structure": "a calculated one from the Alexandria database"}, "ground_state": {"method": "r²SCAN+rVV10", "program": "dft", "energy_above_hull_meV_per_atom": 87, "magnetic_order": "none"}, "notes_on_the_results": {"notes": ["By Löwdin's projections, Br1's p orbital along the axis of Vzz holds 1.77 electrons, and the two across it 1.78 each on average; Br2's p orbital along the axis of Vzz holds 1.80 electrons, and the two across it 1.75 each on average. These counts move charge from anions to cations, so they compare only between sites with like neighbours, and to about 0.03 electron. In our tests an imbalance of under 0.2 electron followed the gradient poorly.", "The remaining notes are on the crystal's structure and ground state.", "The crystal's relaxation moved far from the starting structure."]}, "run_times": {"this_property": ["r²SCAN+rVV10 single point with electric field gradients (12 atoms, 135 k-points): 13 s on 16 vCPUs (Intel Xeon).", "r²SCAN+rVV10 single point (12 atoms, 135 k-points): 25 s on 16 vCPUs (Intel Xeon).", "Together these used 10 vCPU-minutes."]}}